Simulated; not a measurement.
{"formula": "N2S3O5", "space_group": "P2_1/c", "property": "Bader charges", "method": {"name": "r²SCAN+rVV10, with Bader's analysis of the density", "program": "our DFT code", "known_error": "In our tests on over 100 crystals, our DFT code's and VASP's mean charges of an element differed by 0.01 e in the median, and by about 0.3 e at most, in perchlorates, where our DFT code's match a calculation with all the electrons."}, "notes": ["Sites are numbered by element in the order of the structure's list, and are given only where an element's atoms differ by 0.05 e or more.", "A Bader charge is not an oxidation state: in a salt it's usually smaller, and in an alloy it also counts how the atoms share the space.", "Our own script averages the atoms' charges, and gives any maximum of the density on a bond between two like atoms of a non-metal or metalloid to those atoms.", "The remaining notes are on the crystal's structure and ground state.", "In a crystal of molecules, the gap in r²SCAN+rVV10 was typically 35 to 45% narrower than by G₀W₀ in our tests."], "structure": {"cell": {"a": 8.118, "b": 9.803, "c": 7.575, "beta": 112.65}, "sites": [["N", "4e", 0.214, 0.0897, 0.4055], ["N", "4e", 0.2764, 0.1191, 0.0896], ["S", "4e", 0.2113, 0.5768, 0.8975], ["S", "4e", 0.2475, 0.1851, 0.261], ["S", "4e", 0.293, 0.5453, 0.5619], ["O", "4e", 0.0571, 0.626, 0.9206], ["O", "4e", 0.1692, 0.6075, 0.6706], ["O", "4e", 0.1956, 0.5797, 0.3677], ["O", "4e", 0.384, 0.627, 1.0105], ["O", "4e", 0.4733, 0.5856, 0.662]], "relaxed_in": "r²SCAN+rVV10", "starting_structure": "a measured one from the Crystallography Open Database"}, "values": {"mean_charges_e": {"N": -1.54, "S": 3.21, "O": -1.31}, "charges_of_unlike_sites_e": {"S1": 3.77, "S2": 2.09, "S3": 3.76, "O1": -1.32, "O2": -1.24, "O3": -1.32, "O4": -1.33, "O5": -1.32}, "mean_basin_volumes_Å3": {"N": 15.7, "S": 7.8, "O": 16.6}}, "ground_state": {"method": "r²SCAN+rVV10", "program": "our DFT code", "energy_above_hull_meV_per_atom": 207, "magnetic_order": "none"}, "notes_on_the_results": {"notes": ["The remaining notes are on the crystal's structure and ground state.", "Its volume ends 6% smaller than in the measured structure from which it began. The calculation leaves out thermal and zero-point expansion."]}, "run_times": {"this_property": ["Our DFT code, r²SCAN+rVV10 single point with Bader charges (40 atoms, 72 k-points): 53 s on 16 vCPUs (Intel Xeon)."]}}